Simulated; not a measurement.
{"formula": "La6PdAu2C", "space_group": "P2_1/c", "property": "plasma frequency and Fermi velocity", "method": {"name": "r²SCAN", "program": "The DFT code and BoltzTraP2 26.3.1", "known_error": "In our tests on 28 metals, its plasma frequencies missed the measured ones by 13% in the median and were mostly too high, most of all in the magnets Fe and FeSn, at 1.7 and 2.6 times the measured."}, "notes": ["BoltzTraP2 interpolated the bands from 2006 irreducible k-points. The sums over the Fermi surface are at 300 K, without spin–orbit coupling. The plasma frequency is Drude's, unscreened. All electrons are taken to have one mean free path λ, which isn't calculated. Correlations that make electrons heavier are left out."], "values": {"plasma_frequency_eV": 1.68, "rms_fermi_velocity_1e5_m_per_s": 1.82, "resistivity_times_mean_free_path_1e-16_ohm_m2": 34.2, "lowest_plasma_frequency_eV": 1.59, "highest_plasma_frequency_eV": 1.82, "resistivity_times_mean_free_path_along_best_axis_1e-16_ohm_m2": 29.3, "resistivity_times_mean_free_path_along_worst_axis_1e-16_ohm_m2": 38.6}, "structure": {"cell": {"a": 7.061, "b": 7.737, "c": 12.72, "beta": 123.04}, "sites": [["La", "4e", 0.1398, 0.0365, 0.267], ["La", "4e", 0.2645, 0.6736, 0.0669], ["La", "4e", 0.3953, 0.207, 0.0588], ["Pd", "2a", 0, 0, 0], ["Au", "4e", 0.3072, 0.0942, 0.7604], ["C", "2d", 0.5, 0, 0.5]], "relaxed_in": "r²SCAN", "starting_structure": "a calculated one from the Alexandria database"}, "ground_state": {"method": "r²SCAN", "program": "dft", "energy_above_hull_meV_per_atom": 47, "magnetic_order": "none"}, "notes_on_the_results": {"notes": ["The plasma frequency is 1.82 eV normal to the ab plane, 1.61 along a and 1.59 along b, with a root mean square of 1.68. On their own k-mesh, these sums have 0.94 states per eV and atom at the Fermi level.", "The resistivity times λ is 29.3 × 10⁻¹⁶ Ω m² normal to the ab plane, 36.3 along a and 38.6 along b, with a harmonic mean of 34.2."]}, "run_times": {"this_property": ["r²SCAN single point with band energies, 11 runs (20 atoms, 90 k-points): from 48 s to 3.3 min (both of those: bands at 320 k-points) on 16 vCPUs, summing to 20 min.", "BoltzTraP2, band interpolation and Boltzmann transport, 5 runs (20 atoms, 12 bands): from 2 s (44 irreducible k-points) to 21 s (2,006 irreducible k-points) on 4 vCPUs (AMD EPYC), summing to 33 s.", "Together these used 5.4 vCPU-hours."]}}